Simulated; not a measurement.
{"formula": "MoSe2Cl12", "space_group": "Fdd2", "property": "orbital make-up of the electronic states", "method": {"name": "r²SCAN+U+rVV10 (U = 2.7 eV on Mo), with Löwdin's projections of the states", "program": "our DFT code", "known_error": "In our tests on eleven compounds of Cr to Ni, VASP's U, which acts on other orbitals than our DFT code's, gave the d states 1 to 9 points more of the valence edge, in one made the lowest empty state another band's, and moved the d states' centre up by up to 0.4 eV and the anion's p down by up to 0.6 in the five where those were compared, while another choice of orbitals often changes a share by 10 to 60% of itself."}, "notes": ["Our DFT code projects the states on free atoms' orbitals, made orthogonal by Löwdin's method, and our own script averages over energy, so counts and shares are approximate.", "A shell's centre is the mean energy of the middle 80% of its filled states, over all its element's atoms, and its marks are the means around their 10% and 90% points. Its count includes its share of the bonds, so a formally empty shell has one too.", "Energies are from the valence-band top, and states are counted down to −17 eV. A shell may have gaps between its marks, so its centre is a mean and needn't be a level. Weight in a distant band can pull a mark far out, and the centre too.", "The U lowers the filled states of the shell that it acts on and raises the empty ones, so these figures depend on its size.", "The shares of the highest filled and the lowest empty state are means over any states that are degenerate with them. Those within 0.3 eV can differ, since a flatter band nearby can outweigh that state.", "The rest of the states lies in shells that aren't named, such as most elements' outer s, or in no orbital, as between the atoms. Most metals' empty p shells aren't projected on, so their neighbours' counts and shares take in part of that weight.", "These states are calculated without spin–orbit coupling, which would split Se 4p.", "The remaining notes are on the crystal's structure and ground state.", "r²SCAN+U+rVV10 can choose the wrong magnetic order, or give one to a crystal that really has none."], "caution": "The crystal's structure or ground state is in some doubt; see the notes after the results.", "values": {"filled_shells": {"Mo 4d": {"electrons_per_atom": 4.4, "centre_eV": null, "lower_mark_eV": null, "upper_mark_eV": -0.4}, "Se 4p": {"electrons_per_atom": 2.9, "centre_eV": null, "lower_mark_eV": null, "upper_mark_eV": -4.2}, "Cl 3p": {"electrons_per_atom": 5.3, "centre_eV": -2.33, "lower_mark_eV": -5.0, "upper_mark_eV": -1.0}}, "shares_within_0.3_eV_of_the_valence_band_top_percent": {"Cl 3p": 64, "Mo 4d": 31, "Se 4p": 1, "the rest": 4}, "shares_within_0.3_eV_of_the_conduction_band_bottom_percent": {"Mo 4d": 65, "Cl 3p": 31, "Se 4p": 1, "the rest": 2}, "shares_of_the_highest_filled_state_percent": {"Cl 3p": 65, "Mo 4d": 30, "the rest": 5}, "shares_of_the_lowest_empty_state_percent": {"Mo 4d": 65, "Cl 3p": 31, "Se 4p": 2, "the rest": 3}, "other_spins_edge_below_the_valence_band_top_eV": 0.72, "other_spins_edge_above_the_conduction_band_bottom_eV": 1.07, "top_and_bottom_have_opposite_spins": false}, "structure": {"cell": {"a": 11.507, "b": 12.526, "c": 21.282}, "sites": [["Mo", "8a", 0, 0, 0], ["Se", "16b", 0.0086, 0.2208, 0.5817], ["Cl", "16b", 0.1162, 0.1652, 0.5038], ["Cl", "16b", 0.1206, 0.1595, 0.6577], ["Cl", "16b", 0.1191, 0.1609, 0.9997], ["Cl", "16b", 0.1199, 0.4248, 0.5801], ["Cl", "16b", 0.12, 0.4059, 0.079], ["Cl", "16b", 0.1207, 0.4196, 0.4231]], "relaxed_in": "r²SCAN+U+rVV10 (U = 2.7 eV on Mo)", "starting_structure": "a measured one from the Crystallography Open Database"}, "ground_state": {"method": "r²SCAN+U+rVV10", "program": "our DFT code", "energy_above_hull_meV_per_atom": 0, "magnetic_order": "ferromagnetic", "kind_of_order_is_decided_in_this_method": false}, "notes_on_the_results": {"notes": ["Part of Mo 4d lies far down, among the s bands, which pull its lower mark down to −8.0 eV, and can pull its centre too, which comes out at −3.28 eV, so neither is given as a value.", "Part of Se 4p lies far down, among the s bands, which pull its lower mark down to −14.7 eV, and can pull its centre too, which comes out at −6.52 eV, so neither is given as a value.", "The remaining notes are on the crystal's structure and ground state.", "The magnetic order is undecided, since the lowest states are too close to rank with confidence.", "The electrons with a U may settle in several states, and this is the lowest that a search found in this cell.", "The gap in r²SCAN+U+rVV10 may be too narrow, but a U on Mo or W can also open a gap in a crystal that is really a metal."]}, "run_times": {"this_property": ["Our DFT code, r²SCAN+U+rVV10 single point with density of states (30 atoms, 4×4×4 k-mesh, 7×7×7 k-mesh for the density of states, spin-polarised): 5.2 min on 16 vCPUs (AMD EPYC)."]}}